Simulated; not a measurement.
{"formula": "GaZrF5", "space_group": "C2/c", "property": "refractive index and optical absorption", "method": {"name": "r²SCAN by independent particles, moved to HSE06's gap, without excitons, local fields, phonons or spin–orbit coupling", "program": "dft", "known_error": "In our tests on 54 crystals with direct gaps over 1.2 eV, it missed the refractive index measured below the gap by 3% on average, while Abbe numbers were about a quarter too high, and absorption near the edge was often only half the measured."}, "notes": ["The onsets rest on HSE06's gap, which is too narrow in such halides, and leave out excitons, which lower a real edge and so take back part of that error. In our tests on five, that gap lay from 1.5 eV under the measured edge of absorption to 0.3 above it.", "Coordinates of k are in the reciprocal axes of the conventional cell.", "The remaining notes are on the crystal's structure and ground state.", "The gap of a halide in r²SCAN is typically 25 to 35% too narrow, by our tests."], "caution": "The crystal's structure or ground state is in some doubt; see the notes after the results.", "values": {"refractive_index_at_long_wavelengths": 1.61, "electronic_permittivity": 2.59, "refractive_index_at_589_nm": 1.64, "refractive_index_at_589_nm_by_polarisation": {"at 3° from c": 1.62, "along b": 1.63, "nearly perpendicular to the bc plane": 1.66}, "birefringence_at_long_wavelengths": 0.042, "birefringence_at_589_nm": 0.042, "abbe_number": 30, "onset_of_direct_absorption_at_1_per_μm_eV": 5.08, "onset_above_band_gap_eV": 0.52, "onset_of_direct_absorption_at_10_per_μm_eV": 5.35, "direct_absorption_at_589_nm_per_μm": 0, "efficiency_of_an_ideal_solar_cell_0.5_μm_thick_by_direct_absorption_percent": 0.0}, "structure": {"cell": {"a": 8.277, "b": 7.658, "c": 7.95, "beta": 101.95}, "sites": [["Ga", "4e", 0, 0.4655, 0.25], ["Zr", "4a", 0, 0, 0], ["F", "4e", 0, 0.9156, 0.25], ["F", "8f", 0.0653, 0.2366, 0.1003], ["F", "8f", 0.2352, 0.0639, 0.5316]], "relaxed_in": "r²SCAN", "starting_structure": "a calculated one from the Alexandria database"}, "ground_state": {"method": "r²SCAN", "program": "dft", "energy_above_hull_meV_per_atom": 160, "magnetic_order": "none"}, "notes_on_the_results": {"notes": ["Every transition is moved up by 0.79 eV, which makes the least direct gap 4.56 eV, as in HSE06. That is also its band gap.", "The transition across r²SCAN's least direct gap, at the zone-boundary point k = (1, 0, 0), is weak: its Kane energy 2|p|²/m is 0.02 eV, as a mean over polarisations. The first transition at that point whose mean Kane energy is 1 eV or more lies 0.59 eV higher.", "Direct absorption that is under 1 per μm, but can still matter in a thick piece, begins at the least direct gap of 4.56 eV.", "Some polarisation reaches 1 per μm at 4.72 eV, and at 5.21 eV all of them do, a spread of 0.49 eV. The first polarisation lies at 16° from a and the last at 13° from a, 3° apart. In between, the strongest absorption falls back to 0.85 per μm, at 4.97 eV.", "Up to 12 eV, the mean ε₂, smoothed by 0.1 eV, has 6 peaks, of which the lowest in energy and the most prominent are 2.0 at 5.9 eV, 3.9 at 7.4 eV, 2.8 at 8.7 eV and 2.1 at 9.9 eV.", "The remaining notes are on the crystal's structure and ground state.", "The crystal's relaxation moved far from the starting structure.", "Another structure of this formula, one built by analogy with a form of TlZrF₅, in space group P2_1/c, lies 70 meV per atom below the crystal."]}, "run_times": {"this_property": ["HSE06 single point with band energies (14 atoms, 30 k-points, bands at 5 k-points): 20 s on 16 vCPUs (AMD EPYC).", "r²SCAN single point with independent-particle optics (14 atoms, 75 k-points, 120 bands, k·p interpolation between the k-points): 56 s on 4 vCPUs (AMD EPYC).", "r²SCAN single point with independent-particle optics (14 atoms, 75 k-points, 1 k-point for the optics, 38 empty bands): 20 s on 4 vCPUs (AMD EPYC).", "Together these used 10 vCPU-minutes."]}}